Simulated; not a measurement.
{"formula": "Mn2VO4", "space_group": "Cm", "property": "band gap", "method": {"name": "HSE06, without phonons or spin–orbit coupling", "program": "dft", "known_error": "In our tests on 44 magnetic insulators of 3d metals, HSE06 missed the measured gap, mostly an edge of absorption, by 0.7 eV on average, and was usually too wide."}, "notes": ["The least direct gap is taken within one spin.", "HSE06 can hold up moments and open a false gap in a compound that is really a metal, as many with one d electron or a mixed valence are.", "Coordinates of k are in the reciprocal axes of the conventional cell.", "The remaining notes are on the crystal's structure and ground state.", "r²SCAN+U can choose the wrong magnetic order, or give one to a crystal that really has none.", "With a U, an order of the d orbitals can distort a crystal far more than it really does."], "caution": "The crystal's structure or ground state is in some doubt; see the notes after the results.", "structure": {"cell": {"a": 10.444, "b": 6.059, "c": 6.101, "beta": 125.53}, "sites": [["Mn", "2a", 0, 0, 0], ["Mn", "2a", 0.3761, 0, 0.6069], ["Mn", "4b", 0.1284, 0.246, 0.6162], ["V", "2a", 0.3771, 0, 0.1038], ["V", "2a", 0.7552, 0, 0.2241], ["O", "2a", 0.1297, 0, 0.4086], ["O", "2a", 0.1411, 0, 0.8786], ["O", "2a", 0.6267, 0, 0.3413], ["O", "2a", 0.6322, 0, 0.8341], ["O", "4b", 0.3616, 0.2263, 0.8649], ["O", "4b", 0.3897, 0.2383, 0.3535]], "relaxed_in": "r²SCAN+U (U = 1.7 eV on Mn and 1 eV on V)", "starting_structure": "a calculated one from the Materials Project"}, "values": {"band_gap_eV": 1.11, "gap_type": "indirect", "valence_top_at": "zone-boundary point k = (0.5, 0.5, −0.5)", "conduction_bottom_at": "zone-boundary point k = (1, 0, 0)", "least_direct_gap_eV": 1.19, "least_direct_gap_at": "zone-boundary point k = (1, 0, 0)", "sizes_of_the_largest_moments_within_atomic_spheres_μB": {"Mn": 4.16, "V": 1.48, "O": 0.2}}, "ground_state": {"method": "r²SCAN+U", "program": "dft", "energy_above_hull_meV_per_atom": 75, "band_gap_eV": 0.21, "magnetic_order": "ferrimagnetic"}, "notes_on_the_results": {"notes": ["Both edges belong to the majority spin.", "The remaining notes are on the crystal's structure and ground state.", "The crystal's relaxation began in space group R3m with 14 atoms in the primitive cell, and didn't keep that symmetry.", "Another structure of this formula, one built by analogy in space group C2/c, lies 66 meV per atom below the crystal.", "Against the structure on which the magnetic orders were first compared, the lowest one's relaxation strains the crystal by up to 1.1% and shifts atoms by up to 0.15 Å."]}, "run_times": {"this_property": ["HSE06 single point with band energies, 2 runs (14 atoms, 48 k-points, spin-polarised): 46 s (bands at 5 k-points) and 2.0 min (bands at 8 k-points) on 16 vCPUs."]}}